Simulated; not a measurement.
{"formula": "La3GdO", "space_group": "Pm-3m", "property": "magnetic ground state among collinear orders", "method": {"name": "r²SCAN+rVV10", "program": "dft", "known_error": "On compounds whose moments are Gd's in our tests, it told rightly whether a magnet has a net moment or is an antiferromagnet in 74 of 88, and gave a net moment to 14 of the 68 antiferromagnets. Its competing phases and elements may have used one too. Put on one zero, their energies agreed within 0.13 meV per atom in nine of ten, but about one magnetic run in fifty ended in another state."}, "notes": ["The moments are spins alone, and a site's is that within a sphere whose radius is about 0.4 of its atom's shortest bond."], "caution": "Some of these results are doubtful; see the notes after them.", "values": {"magnetic_order": "antiferromagnetic", "kind_of_order_is_decided_in_this_method": true, "net_moment_μB_per_formula_unit": 0.0, "site_moments_μB": {"Gd": [7.82, -7.82]}, "list_of_orders": [{"order": "the ground state's order (spins opposed in 2/3 of the Gd–Gd pairs at 5.16 Å)", "energy_meV_per_magnetic_atom": -128}, {"order": "spins opposed in 1/3 of the Gd–Gd pairs at 5.16 Å", "energy_meV_per_magnetic_atom": -122}, {"order": "spins opposed in all of the Gd–Gd pairs at 5.16 Å", "energy_meV_per_magnetic_atom": -4.2}, {"order": "parallel spins", "energy_meV_per_magnetic_atom": 0}]}, "structure": {"cell": {"a": 5.173}, "sites": [["La", "3c", 0, 0.5, 0.5], ["Gd", "1a", 0, 0, 0], ["O", "1b", 0.5, 0.5, 0.5]], "relaxed_in": "r²SCAN+rVV10", "starting_structure": "a calculated one from the Alexandria database"}, "ground_state": {"method": "r²SCAN+rVV10", "program": "dft", "energy_above_hull_meV_per_atom": 0}, "notes_on_the_results": {"notes": ["By their coarse meshes of k-points, the list's energies can be several meV off.", "Spins are opposed in 2/3 of the Gd–Gd pairs at 5.17 Å and in 2/3 at 7.32 Å. The spins form alternating (110) layers, 3.7 Å apart.", "This is the lowest state found from four collinear starts. The list's distances and energies, per Gd, are from rougher runs with fewer k-points, on the structure relaxed from parallel spins. With the two compared states relaxed and with the full k-points, this state lies 133 meV per Gd below parallel spins.", "In its magnetic order, a distortion strains the crystal by up to 0.3%, which is averaged out in the structure that is given.", "r²SCAN+rVV10 can choose the wrong magnetic order in a metal."]}}